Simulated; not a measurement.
{"material": "ZrCr₂ on InGaAs₂(001)", "family": "metallic compounds on III–V and II–VI semiconductors", "design": {"semiconductor": "InGaAs2", "face": "(001)", "contact": "ZrCr2"}, "name": "ZrCr₂ on InGaAs₂(001)", "semiconductor": "InGaAs2", "semiconductor_face": "(001)", "contact": "ZrCr2", "contact_structure": "relaxed from COD 1524738", "contact_space_group": "Fd-3m", "spin": "none, so any magnetic order is left out", "terminating_element": null, "segregated_element": null, "method": "Periodic cells of alternating semiconductor and contact, each with two interfaces and its own orientation of the contact, which takes the strain. The learned potential PET-MAD chose each cell's endings and arrangement. Our DFT code then relaxed all but the semiconductor's middle in r²SCAN (PAW, 480 eV). A barrier joins r²SCAN's Fermi level to the bulk's HSE06 band edges through the electrostatic potential in that middle, with spin–orbit coupling in the valence edge. It and the interface energy are means of the cell's two interfaces. The interface energy is against the bulk semiconductor and the strained contact, whose strain energy is the learned potential's, at the chemical potentials given, which are in the middle of any range that is left free, and against the pure element for any added atoms. That with no reservoir has each cell at the potentials that favour it least, of those that the two crystals allow with the difference between the two mixed elements held as given. A relaxation has settled once its forces are under 0.12 eV/Å and the next step promises under 0.03 eV, or once they are under 0.35 eV/Å and two steps have gained under 0.03 eV.", "check_against_measurements": {"summary": "This method failed its comparison with measurements on such contacts. Against 47 published barriers of cleanly laid contacts on III–V crystals, nearly all pure metals and two on an antimony-covered face, it was 0.30 eV off (root mean square), and 0.19 eV too low on average. The difference between two contacts on one crystal was 0.22 eV off, which is worse than the 0.17 eV of predicting none, though the difference between two semiconductors under one metal did beat that. These compounds, the ordered alloys and interface energies are unchecked. So these values are this method's, and aren't known to be a real contact's.", "properties": {}}, "notes": ["arsenic's chemical potential is against its layers as r²SCAN relaxed them, which lie much further apart than in grey arsenic", "every interface is clean and at 0 K; the search lets the outer 3 to 4 Å of each crystal mix, which for a reactive metal can take up most or all of the contact, as that may be only 11 Å thick", "the search is short and can miss the lowest arrangement, and the barriers have no image lowering or band bending", "the k-mesh is shifted to leave out the zone's centre, so states at a band's very edge aren't sampled; a negative barrier means that the Fermi level lies in the band, and its size is rough", "VASP supplied the band edges' small steps from the k-mesh to the true extrema, and the spin–orbit shift", "the two mixed elements' chemical potentials differ as the energies of formation of InAs and GaAs do, or as nearly as the contact allows", "InGaAs₂ is an ordered crystal, which stands for the alloy with equal parts"], "caution": "Some of these results are doubtful; see the notes after them.", "electron_barrier_eV": -0.11, "hole_barrier_eV": 0.63, "hse06_band_gap_eV": 0.52, "interface_energy_J_per_m2": -0.1, "interface_energy_with_no_reservoir_J_per_m2": 0.07, "values_are": "means over the cells", "cells_without_a_result": 0, "barrier_standard_error_eV": 0.16, "barrier_standard_error_is": "from these cells' scatter", "chemical_potentials_against_the_elements_eV": {"In": -0.36, "Ga": -0.49, "As": -0.36, "Zr": 0.0, "Cr": 0.0}, "cells": [{"contact_face": "(110)", "contact_strains_percent": [1.2, -4.6], "area_angstrom2": 103.5, "formula": "As54Cr65Ga25In24Zr39", "electron_barrier_eV": -0.27, "hole_barrier_eV": 0.79, "interface_energy_J_per_m2": -0.05, "rough_electron_barriers_at_the_semiconductors_upper_and_lower_faces_from_the_field_in_its_middle_eV": [-0.16, -0.38], "k_mesh": [4, 2, 1], "largest_force_eV_per_angstrom": 0.089, "relaxation_settled": true, "thickest_mixed_layer_angstrom": 2.8, "contact_atoms": 104, "contact_atoms_over_3.6_angstrom_from_the_semiconductors": 64, "structure_from_the_learned_potential": {"lattice_angstrom": [[8.308, 0.0, 0.0], [0.0, 12.462, 0.0], [-3.876, -0.686, 39.554]], "species": ["Zr", "Cr", "Zr", "Zr", "Zr", "Cr", "Cr", "Cr", "Cr", "Cr", "Zr", "Zr", "Cr", "Cr", "Cr", "Cr", "Cr", "Cr", "Ga", "Cr", "Zr", "Zr", "Zr", "Zr", "Zr", "Zr", "Cr", "Cr", "Cr", "Cr", "As", "As", "As", "As", "As", "As", "Zr", "In", "In", "In", "In", "In", "In", "As", "As", "As", "As", "As", "As", "Ga", "Ga", "Ga", "Ga", "Ga", "Ga", "As", "As", "As", "As", "As", "As", "In", "In", "In", "In", "In", "In", "As", "As", "As", "As", "As", "As", "Ga", "Ga", "Ga", "Ga", "Ga", "Ga", "As", "As", "As", "As", "As", "As", "In", "In", "In", "In", "In", "In", "As", "As", "As", "As", "As", "As", "Ga", "Ga", "Ga", "Ga", "Ga", "Ga", "As", "As", "As", "As", "As", "As", "In", "In", "In", "In", "In", "In", "As", "As", "As", "As", "As", "As", "Ga", "Ga", "Ga", "Ga", "Zr", "Zr", "Ga", "Ga", "As", "As", "As", "As", "As", "As", "Zr", "Zr", "Cr", "Zr", "Zr", "Cr", "Cr", "Zr", "Cr", "Zr", "Cr", "Cr", "Cr", "Cr", "Cr", "Cr", "Cr", "Cr", "Zr", "Zr", "Cr", "Cr", "Cr", "Zr", "Zr", "Cr", "Cr", "Zr", "Cr", "Zr", "Cr", "Cr", "Cr", "Cr", "Cr", "Cr", "Zr", "Zr", "Zr", "Zr", "Zr", "Zr", "Cr", "Cr", "Cr", "Cr", "Cr", "Cr", "Cr", "Cr", "Cr", "Cr", "Cr", "Cr", "Zr", "Zr", "Zr", "Zr", "Zr", "Zr", "Cr", "Cr", "Cr", "Cr", "Cr", "Cr", "Cr", "Cr", "Cr", "Cr", "Cr", "Cr"], "cartesian_positions_angstrom": [[1.365, 9.847, -15.805], [4.123, 10.396, -15.784], [4.134, 2.605, -15.799], [4.125, 5.722, -15.793], [6.886, 10.94, -15.802], [2.725, 12.48, -15.771], [1.361, 2.103, -15.76], [6.894, 6.227, -15.756], [5.521, 8.309, -15.766], [8.279, 4.162, -15.745], [1.34, 6.78, -15.731], [6.914, 1.544, -15.724], [4.769, 12.463, -14.608], [3.48, 8.322, -14.6], [2.038, 4.173, -14.548], [6.214, 4.156, -14.543], [0.74, 0.094, -14.527], [7.519, 8.229, -14.517], [8.277, 10.398, -13.459], [4.127, 4.174, -13.346], [2.667, 10.825, -13.233], [5.577, 9.962, -13.23], [8.319, 5.739, -13.197], [2.813, 1.673, -13.18], [8.245, 2.59, -13.201], [5.448, 6.672, -13.178], [5.536, 2.003, -13.151], [2.728, 6.31, -13.153], [1.354, 8.219, -12.985], [6.89, 0.104, -12.926], [4.558, 12.358, -12.182], [3.673, 8.433, -12.166], [6.292, 4.164, -12.043], [1.963, 4.157, -12.042], [0.846, 0.094, -12.018], [7.42, 8.257, -11.999], [4.133, 4.152, -10.536], [1.872, 6.711, -10.494], [6.41, 1.592, -10.479], [6.444, 10.653, -10.396], [1.926, 10.232, -10.356], [1.991, 1.872, -10.164], [6.292, 6.454, -10.167], [4.271, 2.053, -8.737], [4.017, 6.25, -8.744], [4.188, 10.394, -8.855], [0.044, 6.261, -8.632], [8.246, 2.058, -8.624], [0.009, 10.389, -8.592], [0.028, -0.006, -7.242], [8.31, 4.16, -7.289], [8.287, 8.321, -7.244], [4.172, 12.344, -7.322], [4.155, 4.154, -7.272], [4.148, 8.435, -7.329], [6.233, -0.002, -5.939], [6.237, 4.166, -5.944], [6.201, 8.299, -5.936], [2.116, 12.47, -5.935], [2.076, 4.144, -5.943], [2.086, 8.311, -5.944], [6.231, 10.385, -4.323], [6.231, 2.077, -4.323], [6.231, 6.231, -4.323], [2.077, 10.385, -4.323], [2.077, 2.077, -4.323], [2.077, 6.231, -4.323], [0.0, 10.385, -2.726], [8.308, 2.077, -2.726], [8.308, 6.231, -2.726], [4.154, 10.385, -2.726], [4.154, 2.077, -2.726], [4.154, 6.231, -2.726], [0.0, 0.0, -1.363], [8.308, 4.154, -1.363], [8.308, 8.308, -1.363], [4.154, 12.462, -1.363], [4.154, 4.154, -1.363], [4.154, 8.308, -1.363], [6.231, 0.0, 0.0], [6.231, 4.154, 0.0], [6.231, 8.308, 0.0], [2.077, 12.462, 0.0], [2.077, 4.154, 0.0], [2.077, 8.308, 0.0], [6.231, 10.385, 1.597], [6.231, 2.077, 1.597], [6.231, 6.231, 1.597], [2.077, 10.385, 1.597], [2.077, 2.077, 1.597], [2.077, 6.231, 1.597], [0.0, 10.385, 3.195], [8.308, 2.077, 3.195], [8.308, 6.231, 3.195], [4.154, 10.385, 3.195], [4.154, 2.077, 3.195], [4.154, 6.231, 3.195], [0.0, 0.0, 4.557], [8.308, 4.154, 4.557], [8.308, 8.308, 4.557], [4.154, 12.462, 4.557], [4.154, 4.154, 4.557], [4.154, 8.308, 4.557], [6.228, 0.091, 5.923], [6.242, 4.18, 5.917], [6.188, 8.385, 5.942], [2.076, 12.427, 5.96], [2.13, 4.105, 5.972], [2.067, 8.294, 5.937], [6.205, 6.266, 7.467], [2.297, 2.021, 7.572], [5.956, 10.523, 7.51], [2.144, 6.208, 7.513], [6.418, 2.162, 7.54], [1.788, 10.348, 7.556], [7.958, 9.751, 9.043], [-0.014, 6.132, 9.078], [0.201, 1.814, 9.195], [3.849, 10.494, 9.161], [4.419, 2.183, 9.34], [4.27, 6.358, 9.341], [5.096, 8.661, 10.41], [0.182, 3.941, 10.399], [3.326, 0.095, 10.467], [4.344, 4.234, 10.844], [6.532, 1.061, 10.922], [1.877, 6.229, 10.915], [1.359, 8.931, 11.078], [7.453, 10.694, 11.195], [2.246, 3.481, 12.268], [5.025, 11.735, 12.302], [6.587, 3.485, 12.285], [7.852, 7.434, 12.352], [1.052, 11.974, 12.412], [3.745, 7.64, 12.447], [5.898, 9.199, 13.274], [3.13, 1.004, 13.302], [0.285, 9.716, 13.395], [2.971, 10.214, 13.453], [5.748, 6.003, 13.462], [4.426, 3.516, 13.491], [7.178, 11.818, 13.505], [0.312, 5.046, 13.493], [5.821, 1.415, 13.526], [0.241, 1.888, 13.536], [3.043, 5.519, 13.529], [1.621, 7.664, 13.642], [5.099, 11.786, 14.793], [2.334, 3.483, 14.815], [6.522, 3.488, 14.816], [7.853, 7.61, 14.843], [1.005, 11.815, 14.856], [3.758, 7.657, 14.883], [7.17, 10.226, 16.001], [4.414, 1.931, 16.028], [3.036, 11.803, 16.009], [4.419, 9.719, 16.004], [5.807, 7.628, 16.022], [1.653, 9.199, 16.052], [4.42, 5.027, 16.055], [1.663, 1.427, 16.032], [7.17, 5.541, 16.05], [7.199, 0.865, 16.076], [0.257, 3.479, 16.062], [1.632, 6.082, 16.09], [5.095, 11.78, 17.323], [7.861, 7.637, 17.357], [2.34, 3.473, 17.358], [0.952, 11.787, 17.346], [3.72, 7.634, 17.363], [6.482, 3.475, 17.363], [0.25, 1.921, 18.632], [3.016, 10.234, 18.617], [5.784, 6.074, 18.633], [3.038, 0.882, 18.622], [5.799, 9.19, 18.612], [0.259, 5.028, 18.641], [5.791, 1.395, 18.628], [0.248, 9.713, 18.622], [3.025, 5.541, 18.644], [7.167, 11.781, 18.62], [1.633, 7.635, 18.636], [4.41, 3.472, 18.637], [0.946, 11.786, 19.912], [3.71, 7.628, 19.911], [6.48, 3.479, 19.927], [5.1, 11.787, 19.91], [7.86, 7.632, 19.925], [2.333, 3.471, 19.93], [4.4, 1.918, 21.214], [7.163, 10.228, 21.186], [1.627, 6.073, 21.2], [7.186, 0.881, 21.195], [1.646, 9.191, 21.194], [4.414, 5.034, 21.219], [1.649, 1.398, 21.207], [4.403, 9.71, 21.192], [7.165, 5.554, 21.212], [3.032, 11.788, 21.203], [5.773, 7.631, 21.203], [0.252, 3.475, 21.205], [5.107, 11.79, 22.484], [7.868, 7.632, 22.474], [2.336, 3.474, 22.498], [0.941, 11.786, 22.47], [3.7, 7.626, 22.484], [6.478, 3.479, 22.495]]}, "structure_relaxed_in_r2scan": {"lattice_angstrom": [[8.308, 0.0, 0.0], [0.0, 12.462, 0.0], [-3.884, -0.708, 39.527]], "species": ["Zr", "Cr", "Zr", "Zr", "Zr", "Cr", "Cr", "Cr", "Cr", "Cr", "Zr", "Zr", "Cr", "Cr", "Cr", "Cr", "Cr", "Cr", "Ga", "Cr", "Zr", "Zr", "Zr", "Zr", "Zr", "Zr", "Cr", "Cr", "Cr", "Cr", "As", "As", "As", "As", "As", "As", "Zr", "In", "In", "In", "In", "In", "In", "As", "As", "As", "As", "As", "As", "Ga", "Ga", "Ga", "Ga", "Ga", "Ga", "As", "As", "As", "As", "As", "As", "In", "In", "In", "In", "In", "In", "As", "As", "As", "As", "As", "As", "Ga", "Ga", "Ga", "Ga", "Ga", "Ga", "As", "As", "As", "As", "As", "As", "In", "In", "In", "In", "In", "In", "As", "As", "As", "As", "As", "As", "Ga", "Ga", "Ga", "Ga", "Ga", "Ga", "As", "As", "As", "As", "As", "As", "In", "In", "In", "In", "In", "In", "As", "As", "As", "As", "As", "As", "Ga", "Ga", "Ga", "Ga", "Zr", "Zr", "Ga", "Ga", "As", "As", "As", "As", "As", "As", "Zr", "Zr", "Cr", "Zr", "Zr", "Cr", "Cr", "Zr", "Cr", "Zr", "Cr", "Cr", "Cr", "Cr", "Cr", "Cr", "Cr", "Cr", "Zr", "Zr", "Cr", "Cr", "Cr", "Zr", "Zr", "Cr", "Cr", "Zr", "Cr", "Zr", "Cr", "Cr", "Cr", "Cr", "Cr", "Cr", "Zr", "Zr", "Zr", "Zr", "Zr", "Zr", "Cr", "Cr", "Cr", "Cr", "Cr", "Cr", "Cr", "Cr", "Cr", "Cr", "Cr", "Cr", "Zr", "Zr", "Zr", "Zr", "Zr", "Zr", "Cr", "Cr", "Cr", "Cr", "Cr", "Cr", "Cr", "Cr", "Cr", "Cr", "Cr", "Cr"], "cartesian_positions_angstrom": [[1.362, 9.846, -15.801], [4.127, 10.393, -15.762], [4.136, 2.613, -15.778], [4.123, 5.721, -15.777], [6.89, 10.949, -15.797], [2.733, 12.485, -15.773], [1.361, 2.111, -15.745], [6.898, 6.226, -15.744], [5.526, 8.31, -15.764], [8.284, 4.167, -15.754], [1.347, 6.804, -15.712], [6.91, 1.53, -15.712], [4.777, 12.456, -14.595], [3.478, 8.339, -14.587], [2.01, 4.168, -14.569], [6.244, 4.167, -14.568], [0.73, 0.088, -14.523], [7.54, 8.251, -14.503], [8.281, 10.409, -13.413], [4.126, 4.176, -13.377], [2.685, 10.845, -13.265], [5.57, 9.951, -13.253], [8.316, 5.772, -13.191], [2.826, 1.705, -13.165], [8.253, 2.562, -13.195], [5.441, 6.64, -13.174], [5.544, 2.017, -13.13], [2.722, 6.301, -13.134], [1.343, 8.25, -12.942], [6.901, 0.086, -12.899], [4.543, 12.361, -12.159], [3.704, 8.424, -12.152], [6.324, 4.169, -12.063], [1.93, 4.164, -12.057], [0.896, 0.118, -11.984], [7.371, 8.237, -11.965], [4.133, 4.131, -10.635], [1.777, 6.785, -10.505], [6.501, 1.532, -10.486], [6.452, 10.753, -10.418], [1.852, 10.086, -10.421], [2.099, 1.905, -10.158], [6.202, 6.405, -10.164], [4.394, 2.094, -8.673], [3.914, 6.212, -8.7], [4.154, 10.39, -8.902], [-0.011, 6.248, -8.618], [8.313, 2.062, -8.616], [-0.005, 10.386, -8.585], [0.048, -0.008, -7.24], [8.314, 4.154, -7.298], [8.258, 8.318, -7.241], [4.179, 12.348, -7.362], [4.162, 4.159, -7.243], [4.127, 8.424, -7.369], [6.237, -0.006, -5.937], [6.25, 4.171, -5.918], [6.167, 8.301, -5.927], [2.138, 12.469, -5.924], [2.07, 4.14, -5.92], [2.071, 8.314, -5.941], [6.231, 10.385, -4.323], [6.231, 2.077, -4.323], [6.231, 6.231, -4.323], [2.077, 10.385, -4.323], [2.077, 2.077, -4.323], [2.077, 6.231, -4.323], [0.0, 10.385, -2.726], [8.308, 2.077, -2.726], [8.308, 6.231, -2.726], [4.154, 10.385, -2.726], [4.154, 2.077, -2.726], [4.154, 6.231, -2.726], [0.0, 0.0, -1.363], [8.308, 4.154, -1.363], [8.308, 8.308, -1.363], [4.154, 12.462, -1.363], [4.154, 4.154, -1.363], [4.154, 8.308, -1.363], [6.231, 0.0, 0.0], [6.231, 4.154, 0.0], [6.231, 8.308, 0.0], [2.077, 12.462, 0.0], [2.077, 4.154, 0.0], [2.077, 8.308, 0.0], [6.231, 10.385, 1.597], [6.231, 2.077, 1.597], [6.231, 6.231, 1.597], [2.077, 10.385, 1.597], [2.077, 2.077, 1.597], [2.077, 6.231, 1.597], [0.0, 10.385, 3.195], [8.308, 2.077, 3.195], [8.308, 6.231, 3.195], [4.154, 10.385, 3.195], [4.154, 2.077, 3.195], [4.154, 6.231, 3.195], [0.0, 0.0, 4.557], [8.308, 4.154, 4.557], [8.308, 8.308, 4.557], [4.154, 12.462, 4.557], [4.154, 4.154, 4.557], [4.154, 8.308, 4.557], [6.236, 0.11, 5.907], [6.252, 4.194, 5.899], [6.193, 8.383, 5.92], [2.075, 12.481, 5.964], [2.124, 4.127, 5.969], [2.081, 8.349, 5.898], [6.239, 6.266, 7.482], [2.297, 2.072, 7.648], [6.006, 10.531, 7.496], [2.182, 6.271, 7.483], [6.476, 2.182, 7.545], [1.827, 10.384, 7.564], [7.998, 9.719, 8.998], [0.061, 6.366, 9.027], [0.181, 1.913, 9.256], [3.91, 10.606, 9.11], [4.498, 2.315, 9.307], [4.261, 6.469, 9.272], [5.015, 8.761, 10.431], [0.16, 4.07, 10.43], [3.411, 0.225, 10.457], [4.345, 4.352, 10.864], [6.542, 0.931, 11.014], [1.917, 6.22, 10.904], [1.381, 8.921, 11.148], [7.33, 10.451, 11.222], [2.245, 3.404, 12.251], [4.96, 11.64, 12.358], [6.593, 3.374, 12.306], [7.805, 7.356, 12.36], [0.933, 11.959, 12.343], [3.722, 7.618, 12.46], [5.854, 9.144, 13.307], [3.114, 0.953, 13.274], [0.239, 9.644, 13.418], [2.914, 10.184, 13.483], [5.704, 5.933, 13.436], [4.401, 3.435, 13.506], [7.113, 11.765, 13.559], [0.312, 4.989, 13.459], [5.832, 1.315, 13.576], [0.236, 1.853, 13.569], [3.011, 5.48, 13.514], [1.58, 7.606, 13.664], [5.044, 11.701, 14.854], [2.329, 3.429, 14.8], [6.518, 3.459, 14.822], [7.809, 7.546, 14.848], [0.968, 11.788, 14.827], [3.722, 7.628, 14.89], [7.156, 10.189, 16.005], [4.39, 1.893, 16.024], [3.003, 11.764, 16.026], [4.399, 9.684, 16.02], [5.78, 7.588, 16.032], [1.618, 9.156, 16.063], [4.387, 4.984, 16.046], [1.648, 1.391, 16.023], [7.152, 5.491, 16.03], [7.179, 0.816, 16.089], [0.247, 3.446, 16.051], [1.608, 6.053, 16.072], [5.089, 11.755, 17.352], [7.846, 7.602, 17.348], [2.322, 3.451, 17.356], [0.94, 11.752, 17.338], [3.703, 7.6, 17.363], [6.469, 3.44, 17.363], [0.243, 1.896, 18.628], [3.006, 10.211, 18.617], [5.774, 6.048, 18.622], [3.022, 0.855, 18.615], [5.785, 9.157, 18.609], [0.242, 5.001, 18.628], [5.781, 1.375, 18.629], [0.238, 9.684, 18.62], [3.011, 5.52, 18.634], [7.174, 11.752, 18.626], [1.619, 7.606, 18.63], [4.398, 3.449, 18.627], [0.942, 11.766, 19.909], [3.703, 7.607, 19.904], [6.473, 3.458, 19.919], [5.092, 11.763, 19.904], [7.851, 7.604, 19.908], [2.322, 3.449, 19.919], [4.396, 1.9, 21.206], [7.161, 10.207, 21.18], [1.622, 6.054, 21.194], [7.174, 0.86, 21.192], [1.633, 9.167, 21.183], [4.402, 5.015, 21.208], [1.639, 1.372, 21.192], [4.396, 9.689, 21.186], [7.162, 5.544, 21.195], [3.018, 11.769, 21.188], [5.774, 7.609, 21.188], [0.244, 3.457, 21.185], [5.096, 11.764, 22.474], [7.856, 7.61, 22.472], [2.323, 3.444, 22.464], [0.94, 11.769, 22.469], [3.7, 7.615, 22.477], [6.476, 3.473, 22.461]]}}, {"contact_face": "(111)", "contact_strains_percent": [-0.8, -4.6], "area_angstrom2": 103.5, "formula": "As55Cr58Ga24In24Zr36", "electron_barrier_eV": 0.05, "hole_barrier_eV": 0.47, "interface_energy_J_per_m2": -0.15, "k_mesh": [4, 2, 1], "largest_force_eV_per_angstrom": 0.071, "relaxation_settled": true, "thickest_mixed_layer_angstrom": 1.7, "contact_atoms": 94, "contact_atoms_over_3.6_angstrom_from_the_semiconductors": 54, "structure_from_the_learned_potential": {"lattice_angstrom": [[-8.308, 0.0, 0.0], [-4.154, -12.462, 0.0], [-2.127, -4.309, 38.989]], "species": ["Zr", "Zr", "Zr", "Zr", "Zr", "Cr", "Cr", "Cr", "Cr", "Cr", "Cr", "Cr", "Cr", "Cr", "Cr", "Cr", "Cr", "Cr", "Cr", "Cr", "Zr", "Zr", "Zr", "Zr", "Zr", "As", "As", "As", "As", "As", "As", "As", "Zr", "In", "In", "In", "In", "In", "In", "As", "As", "As", "As", "As", "As", "Ga", "Ga", "Ga", "Ga", "Ga", "Ga", "As", "As", "As", "As", "As", "As", "In", "In", "In", "In", "In", "In", "As", "As", "As", "As", "As", "As", "Ga", "Ga", "Ga", "Ga", "Ga", "Ga", "As", "As", "As", "As", "As", "As", "In", "In", "In", "In", "In", "In", "As", "As", "As", "As", "As", "As", "Ga", "Ga", "Ga", "Ga", "Ga", "Ga", "As", "As", "As", "As", "As", "As", "In", "In", "In", "In", "In", "In", "As", "As", "As", "As", "As", "As", "Ga", "Ga", "Ga", "Ga", "Ga", "Ga", "As", "As", "As", "As", "Zr", "Zr", "Zr", "Zr", "Zr", "Cr", "As", "Cr", "As", "Cr", "Zr", "Zr", "Zr", "Zr", "Zr", "Cr", "Cr", "Cr", "Cr", "Cr", "Cr", "Cr", "Cr", "Cr", "Cr", "Cr", "Cr", "Cr", "Cr", "Cr", "Zr", "Zr", "Zr", "Zr", "Zr", "Cr", "Cr", "Cr", "Cr", "Cr", "Zr", "Zr", "Zr", "Zr", "Zr", "Cr", "Cr", "Cr", "Cr", "Cr", "Cr", "Cr", "Cr", "Cr", "Cr", "Cr", "Cr", "Cr", "Cr", "Cr", "Zr", "Zr", "Zr", "Zr", "Zr", "Cr", "Cr", "Cr", "Cr", "Cr"], "cartesian_positions_angstrom": [[-5.982, -5.406, -16.37], [-1.818, -2.887, -16.363], [-5.992, -10.398, -16.356], [-10.132, -7.868, -16.354], [-5.999, -0.392, -16.327], [-3.95, -9.033, -14.889], [-8.03, -4.147, -14.872], [-1.835, -5.379, -14.857], [-5.958, -7.917, -14.855], [-8.107, -9.18, -14.847], [-3.907, -6.65, -14.849], [-3.906, -4.097, -14.842], [-10.103, -10.349, -14.846], [-1.85, -0.434, -14.827], [-5.906, -2.886, -14.823], [-8.109, -11.628, -14.818], [-8.054, -6.698, -14.816], [-8.011, -1.649, -14.807], [-3.924, -1.695, -14.799], [-3.898, -11.599, -14.802], [-6.032, -10.464, -13.221], [-6.042, -5.529, -13.224], [-1.695, -2.921, -13.191], [-10.13, -7.823, -13.142], [-6.064, -0.21, -13.057], [-11.533, -10.116, -12.811], [-8.759, -5.377, -12.781], [-3.366, -5.368, -12.776], [-7.149, -2.926, -12.735], [-3.394, -0.442, -12.728], [-7.277, -8.082, -12.739], [-0.483, -0.426, -12.719], [-4.481, -2.927, -12.059], [-6.227, -10.422, -10.299], [-1.978, -2.412, -10.266], [-6.16, -5.876, -10.27], [-10.459, -10.837, -10.23], [-10.307, -6.914, -10.253], [-6.381, -1.367, -10.186], [-4.181, -2.119, -8.777], [-8.329, -10.329, -8.718], [-8.261, -6.193, -8.693], [-4.077, -6.267, -8.681], [-4.186, -10.36, -8.627], [-8.334, -2.018, -8.594], [-8.266, -8.252, -7.292], [-8.284, -4.166, -7.273], [-4.129, -8.277, -7.259], [-4.13, -4.187, -7.32], [-4.18, 0.03, -7.361], [-0.066, 0.06, -7.225], [-10.349, -8.305, -5.921], [-2.066, -4.142, -5.932], [-6.209, -8.314, -5.915], [-6.198, -4.156, -5.931], [-6.242, -0.006, -5.943], [-2.146, -0.001, -5.921], [-10.385, -10.385, -4.323], [-2.077, -6.231, -4.323], [-6.231, -10.385, -4.323], [-6.231, -6.231, -4.323], [-6.231, -2.077, -4.323], [-2.077, -2.077, -4.323], [-8.308, -10.385, -2.726], [-8.308, -6.231, -2.726], [-4.154, -10.385, -2.726], [-4.154, -6.231, -2.726], [-4.154, -2.077, -2.726], [-8.308, -2.077, -2.726], [-8.308, -8.308, -1.363], [-8.308, -4.154, -1.363], [-4.154, -8.308, -1.363], [-4.154, -4.154, -1.363], [-4.154, 0.0, -1.363], [0.0, 0.0, -1.363], [-10.385, -8.308, 0.0], [-2.077, -4.154, 0.0], [-6.231, -8.308, 0.0], [-6.231, -4.154, 0.0], [-6.231, 0.0, 0.0], [-2.077, 0.0, 0.0], [-10.385, -10.385, 1.597], [-2.077, -6.231, 1.597], [-6.231, -10.385, 1.597], [-6.231, -6.231, 1.597], [-6.231, -2.077, 1.597], [-2.077, -2.077, 1.597], [-8.308, -10.385, 3.195], [-8.308, -6.231, 3.195], [-4.154, -10.385, 3.195], [-4.154, -6.231, 3.195], [-4.154, -2.077, 3.195], [-8.308, -2.077, 3.195], [-8.308, -8.308, 4.557], [-8.308, -4.154, 4.557], [-4.154, -8.308, 4.557], [-4.154, -4.154, 4.557], [-4.154, 0.0, 4.557], [0.0, 0.0, 4.557], [-10.369, -8.263, 5.938], [-2.106, -4.226, 5.951], [-6.224, -8.28, 5.957], [-6.216, -4.233, 5.948], [-6.203, 0.012, 5.891], [-2.114, -0.014, 5.906], [-6.232, -2.088, 7.425], [-2.412, -2.111, 7.449], [-10.237, -10.367, 7.463], [-6.225, -10.405, 7.486], [-2.174, -6.26, 7.664], [-6.082, -6.261, 7.674], [-8.482, -1.964, 8.748], [-4.051, -10.52, 8.968], [-8.278, -6.092, 9.189], [-8.23, -10.177, 9.175], [-4.346, -2.235, 9.29], [-4.115, -6.119, 9.421], [-8.403, -12.388, 10.057], [-4.072, -8.423, 10.139], [-8.376, -3.876, 10.183], [-8.177, -0.118, 10.27], [-8.245, -7.08, 11.427], [-7.124, -2.142, 11.599], [-2.003, 0.016, 11.669], [-10.314, -8.607, 11.72], [-2.091, -3.541, 11.719], [-6.113, -8.559, 11.674], [-8.172, -10.286, 12.043], [-4.054, -1.751, 12.138], [-4.019, -7.219, 13.024], [-8.179, -4.516, 13.007], [-12.082, -12.221, 13.101], [-1.166, -1.977, 13.526], [-5.448, -4.796, 13.621], [-9.602, -7.104, 13.636], [-9.398, -12.159, 13.787], [-5.362, -9.822, 13.659], [-6.891, -7.298, 14.045], [-2.719, -4.565, 14.099], [-10.77, -9.698, 14.186], [-6.72, -12.165, 14.278], [-6.53, -2.234, 14.262], [-2.59, -2.212, 15.662], [-0.468, -0.999, 15.657], [-8.836, -3.434, 15.647], [-4.658, -8.446, 15.661], [-2.627, -7.172, 15.667], [-8.889, -5.903, 15.657], [-8.844, -8.421, 15.719], [-4.716, -6.02, 15.709], [-6.831, -4.749, 15.732], [-6.729, -9.677, 15.683], [-4.596, -10.966, 15.714], [-10.875, -12.195, 15.812], [-4.686, -3.528, 15.77], [-8.758, -10.876, 15.842], [-4.6, -1.012, 15.842], [-6.73, -2.247, 17.312], [-6.717, -12.191, 17.312], [-10.873, -9.684, 17.3], [-6.771, -7.219, 17.239], [-2.629, -4.694, 17.254], [-3.984, -7.211, 17.824], [-8.166, -4.727, 17.841], [-3.978, -2.225, 17.9], [-12.271, -12.194, 17.843], [-8.113, -9.688, 17.888], [-5.389, -4.744, 18.377], [-1.206, -2.228, 18.339], [-9.506, -12.189, 18.414], [-5.345, -9.691, 18.345], [-9.532, -7.189, 18.359], [-3.279, -5.954, 19.945], [-7.449, -3.489, 19.948], [-3.268, -0.992, 19.948], [-11.569, -10.92, 19.966], [-7.439, -8.467, 19.927], [-3.28, -8.427, 19.941], [-7.438, -5.973, 19.951], [-3.282, -3.475, 19.948], [-7.437, -0.97, 19.942], [-7.407, -10.95, 19.958], [-5.357, -7.211, 19.936], [-9.514, -4.711, 19.941], [-5.373, -2.239, 19.969], [-5.314, -12.189, 19.93], [-9.517, -9.688, 19.974], [-5.349, -4.73, 21.534], [-1.185, -2.219, 21.512], [-9.491, -12.202, 21.528], [-5.329, -9.689, 21.514], [-9.485, -7.195, 21.528], [-10.87, -9.689, 22.05], [-6.725, -7.211, 22.006], [-2.572, -4.712, 22.046], [-6.727, -2.231, 21.998], [-6.715, -12.197, 21.971]]}, "structure_relaxed_in_r2scan": {"lattice_angstrom": [[-8.308, 0.0, 0.0], [-4.154, -12.462, 0.0], [-2.173, -4.299, 38.961]], "species": ["Zr", "Zr", "Zr", "Zr", "Zr", "Cr", "Cr", "Cr", "Cr", "Cr", "Cr", "Cr", "Cr", "Cr", "Cr", "Cr", "Cr", "Cr", "Cr", "Cr", "Zr", "Zr", "Zr", "Zr", "Zr", "As", "As", "As", "As", "As", "As", "As", "Zr", "In", "In", "In", "In", "In", "In", "As", "As", "As", "As", "As", "As", "Ga", "Ga", "Ga", "Ga", "Ga", "Ga", "As", "As", "As", "As", "As", "As", "In", "In", "In", "In", "In", "In", "As", "As", "As", "As", "As", "As", "Ga", "Ga", "Ga", "Ga", "Ga", "Ga", "As", "As", "As", "As", "As", "As", "In", "In", "In", "In", "In", "In", "As", "As", "As", "As", "As", "As", "Ga", "Ga", "Ga", "Ga", "Ga", "Ga", "As", "As", "As", "As", "As", "As", "In", "In", "In", "In", "In", "In", "As", "As", "As", "As", "As", "As", "Ga", "Ga", "Ga", "Ga", "Ga", "Ga", "As", "As", "As", "As", "Zr", "Zr", "Zr", "Zr", "Zr", "Cr", "As", "Cr", "As", "Cr", "Zr", "Zr", "Zr", "Zr", "Zr", "Cr", "Cr", "Cr", "Cr", "Cr", "Cr", "Cr", "Cr", "Cr", "Cr", "Cr", "Cr", "Cr", "Cr", "Cr", "Zr", "Zr", "Zr", "Zr", "Zr", "Cr", "Cr", "Cr", "Cr", "Cr", "Zr", "Zr", "Zr", "Zr", "Zr", "Cr", "Cr", "Cr", "Cr", "Cr", "Cr", "Cr", "Cr", "Cr", "Cr", "Cr", "Cr", "Cr", "Cr", "Cr", "Zr", "Zr", "Zr", "Zr", "Zr", "Cr", "Cr", "Cr", "Cr", "Cr"], "cartesian_positions_angstrom": [[-5.932, -5.383, -16.343], [-1.778, -2.889, -16.353], [-5.977, -10.391, -16.33], [-10.122, -7.877, -16.32], [-5.943, -0.402, -16.304], [-3.944, -9.072, -14.853], [-8.002, -4.145, -14.876], [-1.78, -5.399, -14.83], [-5.97, -7.914, -14.848], [-8.091, -9.162, -14.816], [-3.862, -6.637, -14.837], [-3.868, -4.084, -14.823], [-10.12, -10.356, -14.838], [-1.798, -0.416, -14.801], [-5.899, -2.89, -14.759], [-8.061, -11.645, -14.815], [-8.016, -6.698, -14.814], [-7.981, -1.654, -14.796], [-3.879, -1.711, -14.786], [-3.878, -11.618, -14.811], [-6.042, -10.462, -13.199], [-5.976, -5.543, -13.231], [-1.686, -2.924, -13.197], [-10.126, -7.832, -13.118], [-6.003, -0.181, -13.071], [-11.53, -10.149, -12.78], [-8.705, -5.378, -12.753], [-3.333, -5.351, -12.755], [-7.137, -2.941, -12.674], [-3.358, -0.456, -12.716], [-7.276, -8.06, -12.713], [-0.438, -0.438, -12.687], [-4.468, -2.925, -12.066], [-6.252, -10.403, -10.293], [-1.947, -2.446, -10.281], [-6.257, -5.931, -10.306], [-10.462, -10.806, -10.237], [-10.372, -6.939, -10.253], [-6.378, -1.313, -10.211], [-4.193, -2.132, -8.814], [-8.344, -10.333, -8.692], [-8.328, -6.208, -8.677], [-4.139, -6.27, -8.696], [-4.198, -10.36, -8.619], [-8.31, -2.029, -8.595], [-8.294, -8.262, -7.284], [-8.294, -4.169, -7.271], [-4.152, -8.277, -7.266], [-4.157, -4.188, -7.346], [-4.191, 0.005, -7.371], [-0.069, 0.05, -7.233], [-10.374, -8.304, -5.914], [-2.088, -4.141, -5.941], [-6.228, -8.312, -5.912], [-6.21, -4.155, -5.928], [-6.247, -0.007, -5.936], [-2.154, -0.002, -5.923], [-10.385, -10.385, -4.323], [-2.077, -6.231, -4.323], [-6.231, -10.385, -4.323], [-6.231, -6.231, -4.323], [-6.231, -2.077, -4.323], [-2.077, -2.077, -4.323], [-8.308, -10.385, -2.726], [-8.308, -6.231, -2.726], [-4.154, -10.385, -2.726], [-4.154, -6.231, -2.726], [-4.154, -2.077, -2.726], [-8.308, -2.077, -2.726], [-8.308, -8.308, -1.363], [-8.308, -4.154, -1.363], [-4.154, -8.308, -1.363], [-4.154, -4.154, -1.363], [-4.154, 0.0, -1.363], [0.0, 0.0, -1.363], [-10.385, -8.308, 0.0], [-2.077, -4.154, 0.0], [-6.231, -8.308, 0.0], [-6.231, -4.154, 0.0], [-6.231, 0.0, 0.0], [-2.077, 0.0, 0.0], [-10.385, -10.385, 1.597], [-2.077, -6.231, 1.597], [-6.231, -10.385, 1.597], [-6.231, -6.231, 1.597], [-6.231, -2.077, 1.597], [-2.077, -2.077, 1.597], [-8.308, -10.385, 3.195], [-8.308, -6.231, 3.195], [-4.154, -10.385, 3.195], [-4.154, -6.231, 3.195], [-4.154, -2.077, 3.195], [-8.308, -2.077, 3.195], [-8.308, -8.308, 4.557], [-8.308, -4.154, 4.557], [-4.154, -8.308, 4.557], [-4.154, -4.154, 4.557], [-4.154, 0.0, 4.557], [0.0, 0.0, 4.557], [-10.375, -8.27, 5.929], [-2.104, -4.226, 5.942], [-6.224, -8.289, 5.938], [-6.219, -4.221, 5.938], [-6.208, 0.002, 5.891], [-2.11, -0.028, 5.9], [-6.232, -2.092, 7.45], [-2.399, -2.119, 7.464], [-10.252, -10.375, 7.463], [-6.231, -10.414, 7.476], [-2.167, -6.265, 7.656], [-6.072, -6.265, 7.642], [-8.472, -1.966, 8.786], [-4.071, -10.474, 8.973], [-8.259, -6.113, 9.143], [-8.234, -10.189, 9.149], [-4.33, -2.258, 9.29], [-4.122, -6.082, 9.389], [-8.493, -12.4, 10.036], [-4.053, -8.372, 10.161], [-8.346, -3.926, 10.219], [-8.221, -0.076, 10.291], [-8.215, -7.041, 11.423], [-7.226, -2.115, 11.656], [-2.021, 0.027, 11.711], [-10.274, -8.586, 11.704], [-2.051, -3.551, 11.748], [-6.09, -8.596, 11.736], [-8.162, -10.337, 12.015], [-4.047, -1.767, 12.115], [-3.974, -7.209, 13.038], [-8.165, -4.536, 13.079], [-12.113, -12.185, 13.117], [-1.162, -1.984, 13.542], [-5.434, -4.819, 13.65], [-9.582, -7.048, 13.623], [-9.424, -12.178, 13.742], [-5.307, -9.813, 13.747], [-6.895, -7.308, 14.084], [-2.704, -4.567, 14.13], [-10.739, -9.685, 14.188], [-6.73, -12.174, 14.3], [-6.531, -2.223, 14.265], [-2.574, -2.208, 15.693], [-0.46, -0.973, 15.679], [-8.829, -3.421, 15.666], [-4.652, -8.442, 15.684], [-2.565, -7.172, 15.658], [-8.853, -5.89, 15.67], [-8.816, -8.428, 15.732], [-4.683, -6.059, 15.724], [-6.818, -4.728, 15.75], [-6.756, -9.682, 15.722], [-4.615, -10.928, 15.72], [-10.869, -12.18, 15.814], [-4.672, -3.504, 15.785], [-8.76, -10.898, 15.818], [-4.589, -1.004, 15.84], [-6.706, -2.229, 17.317], [-6.708, -12.182, 17.335], [-10.857, -9.676, 17.301], [-6.753, -7.201, 17.254], [-2.606, -4.694, 17.262], [-3.969, -7.205, 17.827], [-8.142, -4.714, 17.855], [-3.952, -2.219, 17.91], [-12.258, -12.18, 17.852], [-8.097, -9.672, 17.888], [-5.369, -4.725, 18.372], [-1.189, -2.222, 18.353], [-9.5, -12.181, 18.405], [-5.336, -9.672, 18.361], [-9.511, -7.178, 18.358], [-3.27, -5.951, 19.948], [-7.438, -3.472, 19.955], [-3.271, -0.969, 19.96], [-11.577, -10.92, 19.955], [-7.425, -8.436, 19.939], [-3.267, -8.422, 19.932], [-7.431, -5.953, 19.95], [-3.274, -3.473, 19.952], [-7.438, -0.965, 19.951], [-7.422, -10.923, 19.954], [-5.348, -7.194, 19.934], [-9.507, -4.704, 19.943], [-5.357, -2.223, 19.967], [-5.332, -12.177, 19.945], [-9.507, -9.679, 19.963], [-5.349, -4.722, 21.537], [-1.203, -2.219, 21.531], [-9.513, -12.176, 21.537], [-5.335, -9.673, 21.522], [-9.481, -7.182, 21.535], [-10.883, -9.676, 22.052], [-6.724, -7.191, 22.02], [-2.583, -4.708, 22.054], [-6.75, -2.217, 22.012], [-6.742, -12.183, 21.993]]}}], "notes_on_the_results": {"notes": ["in cells 1 and 2 the two interfaces together are rich in the semiconductor's anions, as the search could choose among a face's endings and add atoms; a real contact with fewer to draw on could have another barrier", "at electron barriers under 0.17 eV the Fermi level is inside r²SCAN's own conduction band, whose electrons may hold the barrier up", "in all of its cells the two crystals have mixed, so the interface isn't abrupt: the barrier there is that of the mixed layer found, and not of the contact's own crystal and face, and the interface energy includes the heat of that reaction, as far as this thin cell and short search let it go", "the search could add or remove atoms at the chemical potentials given, as if from a reservoir, and the interface energy includes what that gained; had the two crystals been their only source, with pure elements left over or the alloy's proportions shifted, the same cells would give 0.07 J/m², or less if those elements reacted in turn", "along (001) this ordered alloy is a stack of pure planes, and the search tried only three of each face's four endings, so which parent compound's layer meets the contact, and a surplus of up to a plane, may come from that limit or from only a slight preference", "the calculated gap is 0.2 to 0.4 eV narrower than the measured one"]}, "run_times": ["structure search with the learned potential PET-MAD, 3 runs (190 to 207 atoms): 1,265 to 1,573 s each on 16 vCPUs (AMD EPYC).", "r²SCAN relaxation in our DFT code, 2 runs (197 to 207 atoms): 233 to 323 s each on 60 vCPUs (AMD EPYC, Intel Xeon).", "r²SCAN single point in our DFT code (207 atoms): 381 s on 60 vCPUs (AMD EPYC).", "r²SCAN single point in our DFT code (197 atoms): 207 s on 60 vCPUs (Intel Xeon)."]}